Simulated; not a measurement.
{"formula": "Ba2CoRhGa6", "space_group": "R-3m", "property": "Bader charges", "method": {"name": "r²SCAN, with Bader's analysis of the density", "program": "our DFT code", "known_error": "In our tests on over 100 crystals, our DFT code's and VASP's mean charges of an element differed by 0.01 e in the median, and by about 0.3 e at most, in perchlorates, where our DFT code's match a calculation with all the electrons."}, "notes": ["A Bader charge is not an oxidation state: in a salt it's usually smaller, and in an alloy it also counts how the atoms share the space.", "Our own script averages the atoms' charges, and gives any maximum of the density on a bond between two like atoms of a non-metal or metalloid to those atoms.", "Electrons between the atoms, as in an electride, count as an atom's unless the density has a maximum there.", "The remaining notes are on the crystal's structure and ground state.", "r²SCAN puts the magnetic metals Cr, Fe and Co too low in energy beside many of their compounds, so one that has been made can seem unstable, most of all where that element is among its competing phases.", "r²SCAN can give a metal moments that are too large, or that the real one lacks, and can choose the wrong order."], "values": {"mean_charges_e": {"Ba": 1.17, "Co": -0.57, "Rh": -1.03, "Ga": -0.12}, "mean_basin_volumes_Å3": {"Ba": 26.6, "Co": 15.6, "Rh": 23.2, "Ga": 19.9}}, "structure": {"cell": {"a": 6.459, "c": 17.547}, "sites": [["Ba", "6c", 0, 0, 0.2108], ["Co", "3a", 0, 0, 0], ["Rh", "3b", 0, 0, 0.5], ["Ga", "18h", 0.1429, 0.8571, 0.6107]], "relaxed_in": "r²SCAN", "starting_structure": "a calculated one from the Alexandria database"}, "ground_state": {"method": "r²SCAN", "program": "our DFT code", "energy_above_hull_meV_per_atom": 33, "magnetic_order": "antiferromagnetic"}, "run_times": {"this_property": ["Our DFT code, r²SCAN single point with Bader charges, 2 runs (20 atoms, 216 k-points, spin-polarised): 83 s to 2.5 min each on 16 vCPUs (AMD EPYC)."]}}